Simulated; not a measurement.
{"formula": "Sr5CaSe6", "space_group": "C2/m", "property": "band gap under pressure", "method": {"name": "r²SCAN+rVV10, from cells of slightly less and more volume with the shape and atoms relaxed, at 0 K", "program": "dft", "known_error": "In our tests of r²SCAN on nine mostly stiff crystals without moments, the gap's dE/d ln V was on average 1.0 eV from the measured one and its dE/dP 7 meV per GPa, though a soft crystal's error per GPa can be many times that."}, "notes": ["The remaining notes are on the crystal's structure and ground state.", "The gap in r²SCAN+rVV10 is typically 20 to 30% too narrow, by our tests."], "structure": {"cell": {"a": 7.581, "b": 13.13, "c": 7.579, "beta": 109.49}, "sites": [["Sr", "2a", 0, 0, 0], ["Sr", "4g", 0, 0.3324, 0], ["Sr", "4h", 0, 0.1665, 0.5], ["Ca", "2d", 0, 0.5, 0.5], ["Se", "4i", 0.256, 0, 0.7455], ["Se", "8j", 0.2449, 0.3369, 0.7457]], "relaxed_in": "r²SCAN+rVV10", "starting_structure": "a calculated one from the Alexandria database"}, "values": {"gap_slope_with_pressure_meV_per_GPa": -45.1, "gap_slope_with_log_volume_eV": 2.15, "least_direct_gap_slope_with_log_volume_eV": 1.43, "hydrostatic_bulk_modulus_GPa": 47.7}, "ground_state": {"method": "r²SCAN+rVV10", "program": "dft", "energy_above_hull_meV_per_atom": 8, "band_gap_eV": 2.56, "magnetic_order": "none"}, "notes_on_the_results": {"notes": ["With 2% less and more volume (steps of 0.02 in ln V), and the shape and atoms relaxed, the pressure changes by +0.99 and −0.91 GPa, which is a bulk modulus of 47.7 GPa. Each 1% of volume changes a by 0.33%, b by 0.34% and c by 0.33%, and the angles too.", "The r²SCAN+rVV10 gap changes by −44 meV when squeezed and by +42 meV when stretched, so dE/d ln V is 2.15 eV and dE/dP is −45.1 meV per GPa.", "The least direct gap changes by −30 meV when squeezed and by +28 meV when stretched, so its dE/d ln V is 1.43 eV and its dE/dP is −30.0 meV per GPa."]}, "run_times": {"this_property": ["r²SCAN+rVV10 relaxation in a fixed cell, 7 runs (12 atoms, 5×5×5 k-mesh): from 15 s (1 step) to 21 s (3 steps) on 16 vCPUs (AMD EPYC), summing to 2.2 min.", "r²SCAN+rVV10 single point with band energies (12 atoms, 3×3×3 k-mesh, bands at 25 k-points): 29 s on 4 vCPUs (AMD EPYC).", "r²SCAN+rVV10 single point with band energies, 2 runs (12 atoms, 3×3×3 k-mesh, bands at 44 k-points): 11 s each on 16 vCPUs (AMD EPYC).", "Together these used 43 vCPU-minutes."]}}